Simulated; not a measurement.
{"formula": "CdZn2Te3", "space_group": "Cc", "property": "point defect", "of": {"defect": "Gd on Cd's site"}, "method": {"name": "r²SCAN+rVV10 supercell at one k-point, searched from several starting structures in PBEsol, relaxed in VASP, given its energies by single points in our DFT code, corrected for its size, and set against HSE06's band edges, with the 4f electrons of Gd held in the core, as many as Gd³⁺ has, but only in VASP", "program": "VASP 6.6.1 for the supercells' structures, with our DFT code for their energies, our DFT code for the band edges and the permittivity, and pydefect 0.10.1 for the correction", "known_error": "This sort of defect wasn't checked systematically, but donors' levels deeper than 0.1 eV were 0.4 eV from measured ones on average, and anion vacancies' 0.6 eV; any level at which the 4f shell of Gd gains or loses an electron is missing, and so is any charge that needs one; formation energies were 0.5 eV off for Schottky and Frenkel pairs, nearly all in halides, and a like calculation of neutral oxygen vacancies was 0.8 eV off. All those tests but the oxygen vacancies' had VASP's energies for the supercells, and not our DFT code's. The cells weren't relaxed again in our DFT code, which would usually change the energies only slightly."}, "notes": ["Charges from +1 to −3 were calculated, in a supercell of 48 atoms whose images lie 11.6 Å apart. There, at one mean-value k-point, away from Γ, VASP relaxed 22 defect structures with PBEsol, and then, with r²SCAN+rVV10, the best at each charge that the defect held. A relaxation stops, often at its first step in the second functional, once it is predicted to gain under 4 meV more in the first or 8 meV in the second, and that gain is counted. One that runs out of steps may have up to 50 meV left. The size correction (after Kumagai and Oba) uses a static permittivity of 10.4 to 10.5 by axis.", "The remaining notes are on the crystal's structure and ground state.", "The gap in r²SCAN+rVV10 is typically 20 to 30% too narrow, by our tests.", "With spin–orbit coupling a gap in r²SCAN+rVV10 is usually too narrow, so it needn't be nearer the real one than the gap without."], "caution": "Some of these results are doubtful; see the notes after them.", "structure": {"cell": {"a": 7.614, "b": 13.23, "c": 7.596, "beta": 109.18}, "sites": [["Cd", "4a", 0, 0.086, 0], ["Zn", "4a", 0.0006, 0.4169, 0.0019], ["Zn", "4a", 0.0008, 0.2542, 0.5026], ["Te", "4a", 0.1092, 0.4183, 0.3699], ["Te", "4a", 0.133, 0.2598, 0.8716], ["Te", "4a", 0.1357, 0.0927, 0.3904]], "relaxed_in": "r²SCAN+rVV10", "starting_structure": "a calculated one from the Alexandria database"}, "values": {"host_band_gap_eV": 2.01, "stable_charges": [1, -1], "further_charges_may_be_stable": true, "transition_levels": [{"charges": "+1/-1", "above_valence_band_eV": 1.92, "below_conduction_band_eV": 0.09}], "formation_energy_with_fermi_level_at_valence_band_top_eV": {"+1": 0.52, "-1": 4.36, "-2": 7.07}, "formation_energy_with_fermi_level_in_mid_gap_eV": 1.52, "growth_for_these_energies": {"favours_the_defect": "most", "chemical_potentials_from_elements_at_0_K_eV": {"Gd": -2.57, "Cd": 0.0}, "in_equilibrium_with": ["the phases into which the crystal would decompose, in its place", "elemental Cd", "solid CdTe from the Materials Project", "solid Gd₂Te₃ from the Materials Project"]}}, "ground_state": {"method": "r²SCAN+rVV10", "program": "our DFT code", "energy_above_hull_meV_per_atom": 5, "magnetic_order": "none"}, "notes_on_the_results": {"notes": ["Aligned by the mean electrostatic potential, HSE06's valence-band top lies 0.25 eV below r²SCAN+rVV10's, and its conduction-band bottom 0.21 eV above r²SCAN+rVV10's, whose gap is 1.56 eV with the supercell's settings. These values leave out spin–orbit coupling, which narrows the ground state's gap by 0.27 eV. Unless it is said below, a deep level stays put while those edges move, so its depth changes by that edge's shift.", "The formation energies and levels are from single points in our DFT code with r²SCAN+rVV10, at the same k-point, on the structures that VASP relaxed: the perfect cell's and the defect's at charges of +1, 0, −1, −2 and −3. The elements' energies are our DFT code's too, as the chemical potentials are. The structures, the spins and the orbitals that decide which states count are VASP's. So are r²SCAN's own gap and band edges above. In our DFT code, Gd's seven 4f electrons are in the valence, with their spins parallel to any others.", "The level (+1/−1) takes more than one electron at once, but there the charge 0 lies 0.08 eV higher by a hydrogen-like estimate, so near that a negative U isn't shown.", "At a charge of +1, it has 4 Te at 2.93 to 2.96 Å, where Cd had 4 Te at 2.81 Å. At a charge of −1, it has 1 Zn at 2.84 Å and 4 Te at 2.97 to 3.04 Å, where Cd had 4 Te at 2.81 Å, and one Zn atom has moved 2.0 Å towards the defect's site.", "These energies put the crystal 5 meV per atom above its competing phases of other formulas, which is within the functional's error, so it is taken as level with them, which narrows the chemical potentials' range or fixes them.", "At a charge of −2 at least one starting structure didn't settle, or rearranged the whole cell, and is left out. In VASP the 4f electrons of Gd are held in the core, so any band edge, level or trapping that they would bring is left out.", "With the Fermi level at the valence-band top, the formation energy is 10.14 eV at a charge of −3. By these runs that charge is never stable, and in a larger cell the defect may not keep it.", "The level (+1/−1) lies so near the conduction-band bottom that the charge −1 may not be stable. This Gd has its usual valence at a charge of +1, so at −1 the last electrons may be trapped on the host's atoms beside it. Only the nearest neighbours are listed, so longer bonds may be left out."]}, "run_times": {"this_property": ["Our DFT code, r²SCAN single point, 2 runs (12 atoms): 14 s (3×3×3 k-mesh) and 1.9 min (5×5×5 k-mesh) on 4 vCPUs.", "Our DFT code, r²SCAN single point with band energies (12 atoms, 3×3×3 k-mesh, bands at 72 k-points): 14 s on 16 vCPUs (AMD EPYC).", "Our DFT code, r²SCAN single point with band energies (12 atoms, 3×3×3 k-mesh, bands at 5 k-points): 17 s on 4 vCPUs (Intel Xeon Platinum 8488C).", "Our DFT code, HSE06 single point (12 atoms, 3×3×3 k-mesh): 80 s on 16 vCPUs (Intel Xeon).", "Our DFT code, r²SCAN single point with band energies (12 atoms, 4×4×4 k-mesh, bands at 4 k-points): 27 s on 4 vCPUs (Intel Xeon Platinum 8488C).", "Our DFT code, r²SCAN DFPT Γ-point phonons, permittivity and Born charges with their ground state (12 atoms, 36 k-points, 135-point k-mesh for the density and further k-points of its own for the field's response): 2.5 min on 16 vCPUs (AMD EPYC).", "pydefect, finite-size charge corrections, 29 runs: 1 to 3 s each on 4 vCPUs (AMD EPYC), summing to 57 s.", "Our DFT code, r²SCAN+rVV10 single point, 6 runs (48 atoms, 1 k-point): from 1.7 min to 4.3 min (spin-polarised) on 4 vCPUs (Intel Xeon), summing to 18 min.", "Our DFT code, r²SCAN+rVV10 single point with band energies (12 atoms, 4×4×4 k-mesh, bands at 4 k-points): 90 s on 4 vCPUs (Intel Xeon).", "Its runs, timed or not, include those on the perfect crystal, and any on an element, but not those behind its hull of competing phases."]}}